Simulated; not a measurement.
{"formula": "Hf2Co2Ir2ZnAl", "space_group": "P-4m2", "property": "altermagnetism and spin splitting", "method": {"name": "r²SCAN", "program": "dft", "known_error": "Its classing of a given order agreed with a second analysis for all 137 antiferromagnets in our tests, so it is as sure as the calculated order and structure."}, "notes": ["The values leave out spin–orbit coupling.", "The remaining notes are on the crystal's structure and ground state.", "r²SCAN puts the magnetic metals Cr, Fe and Co too low in energy beside many of their compounds, so one that has been made can seem unstable, most of all where that element is among its competing phases.", "r²SCAN can give a metal moments that are too large, or that the real one lacks, and can choose the wrong order."], "values": {"is_altermagnet": false, "largest_spin_moment_within_a_sphere_μB": 1.3, "best_other_order_less_best_altermagnet_meV_per_magnetic_atom": -6.3}, "structure": {"cell": {"a": 4.37, "c": 6.177}, "sites": [["Hf", "1a", 0, 0, 0], ["Hf", "1c", 0.5, 0.5, 0.5], ["Co", "2g", 0, 0.5, 0.2508], ["Ir", "2g", 0, 0.5, 0.7445], ["Zn", "1b", 0.5, 0.5, 0], ["Al", "1d", 0, 0, 0.5]], "relaxed_in": "r²SCAN", "starting_structure": "a calculated one from the Open Quantum Materials Database"}, "ground_state": {"method": "r²SCAN", "program": "dft", "energy_above_hull_meV_per_atom": 35, "magnetic_order": "antiferromagnetic"}, "notes_on_the_results": {"notes": ["In the calculated order, spins are opposed in 2/3 of the Co–Co pairs at 4.37 Å and in none at 6.18 Å. The real crystal's pattern can be another.", "It isn't an altermagnet, since a translation takes one spin's atoms to the other's, which makes the two spins' bands the same at every k-point. Of the orders that were searched, the best altermagnet lies 6.3 meV per Co higher. That compares the best order of each sort on the structure and k-points of the search's rougher runs, and so leaves out what each gains by relaxing. The two oppose about the same shares of the near pairs of spins, so a list of orders by those shares may show them as one."]}}